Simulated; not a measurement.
{"compound": "Mn(C5H4I)(CO)3", "formula": "C8H4IMnO3", "g_per_mol": 330.0, "ligands_with_charges_guessed_from_their_bond_lengths": {"C5H4I": "Ic1cc[cH-]c1, bound by 5 C", "CO": "[C-]#[O+], bound by 1 C"}, "crystal": "The start is a measured structure (at 100 K, Romanov et al., 2009, doi:10.1107/S0108270109035902; COD 2017412). As it's used here, it's in P2_12_12_1 and is made of molecules, with 4 C8H4IMnO3 in a primitive cell.", "method": "Plane-wave PAW DFT in VASP 6.6.1, at 520 eV, without spin–orbit coupling. rev-vdW-DF2 relaxed the crystal, with its cell and in its starting symmetry unless a mode at Γ proved clearly unstable, and the free molecule. r²SCAN-D4, r²SCAN+rVV10 and, in all but the dearest crystals, PBE0-D4 are single points on those structures. The compound is taken to stay this crystal and to evaporate whole: melting, other crystal forms, the loss of a ligand and decomposition weren't calculated, so a value doesn't show that it can be sublimed. Each molecule is in a cube that keeps it over 9 Å from its images, with a dipole correction. The crystal's k-mesh is 2×2×2 for its energies, in a primitive cell of 7.3×10.7×11.9 Å. PBE0's exact exchange is cut off at 7 Å in both phases. No larger or smaller molecule was tried in the vapour. Every method shares rev-vdW-DF2's harmonic vibrations. The crystal has no thermal expansion or disorder, which overstates the entropy of sublimation and the pressure. The gas is ideal, with one conformer and any mirror image. Above its melting point the real pressure is the liquid's, which is lower. The vibrations come from finite differences, of 0.007 Å in the gas and 0.007 Å in the crystal, in a cell of 136 atoms at one k-point, with Phonopy and no dipole–dipole correction. Imaginary modes count as real, and none as under 8 cm⁻¹. By our own approximation, each group that can turn has a weak further spring, so that its entropy tends to a free rotor's and doesn't grow without limit.", "known_errors": ["In a check against measurements, rev-vdW-DF2 met our marks for enthalpies and temperatures, but missed our mark for changes between like compounds. They're mostly halides, carbonyls, cyclopentadienyls and β-diketonates, with no amide or alkoxide. Some vibrations, single points and gases' shapes were redone after its first scores.", "On 69 measured crystals the enthalpy's mean error was 13% in rev-vdW-DF2, 13% in r²SCAN-D4, 19% in r²SCAN+rVV10 and 11% in PBE0-D4, with biases of +8%, +3%, +17% and +3%. Part of that is the measurements', as two of one compound differ by 13% on average, in the 39 that have several. In rev-vdW-DF2 the change between 92 like pairs was off by 14 kJ/mol (81% of its mean size), with the right sign in 40 of the 53 changes of 10 kJ/mol or more.", "On 29, the kelvins at which a measured pressure is reached were off by 8%, 12%, 8% and 12%, in that order of methods, and the pressures by a mean 1.0, 1.6, 1.0 and 1.7 powers of ten. For the 16 metal-organics, hypothetical packings included, log10 of the calculated pressure over the measured one averaged +1.2, +1.9, +0.1 and +2.4, and 9 M(acac)3's entropies of sublimation were 12 to 20% too high, which r²SCAN+rVV10's high enthalpies offset.", "Hypothetical packings were off by 24% in 25 enthalpies and 15% in 6 temperatures, in rev-vdW-DF2. The worst temperature, ZrBr4's, was off by -44%.", "A second DFT program, our DFT code, repeated 44 early crystals' static energies on the same structures. It differed by a mean 1.5% in r²SCAN+rVV10, but was always lower in rev-vdW-DF2: by 4 to 7% for compounds with carbon, and by up to 18% for halides.", "In small crystals, 680 eV (six tested) or finer grids (five) moved the static energies by 0.6% at most. Another 3 Å on the least vacuum and the mesh's least repeat (eleven) moved them by up to 0.3%, or 2% in SbI3. A larger cell for the vibrations moved six crystals' entropies by up to 1.6%, and their lowest optical modes by up to 7%, but in 39 whose first cell had forces of over 0.04 eV/Å it moved the entropy by up to 6%, and in 17 of those a low mode by 10 to 58%. ", "For a random 30 early molecules of over 35 atoms, a longer search of the gas's shapes, from another seed, gained at most 0.6 kJ/mol (0.3% of the static energy). "], "spin": {"net_unpaired_electrons": "0", "about": "No other spin of the crystal's own molecule was calculated."}, "sublimation": [{"change": "Mn(C5H4I)(CO)3, crystal → Mn(C5H4I)(CO)3, gas", "static_energy_kJ_per_mol": {"rev-vdW-DF2": 93.7, "r²SCAN-D4": 87.2, "r²SCAN+rVV10": 99.8, "PBE0-D4": 89.4, "range": "12.6 kJ/mol, 14% of their mean size"}, "enthalpy_at_298_K_kJ_per_mol": {"rev-vdW-DF2": 88.5, "r²SCAN-D4": 82.1, "r²SCAN+rVV10": 94.6, "PBE0-D4": 84.3, "range": "12.5 kJ/mol, 14% of their mean size"}, "entropy_at_298_K_and_1_bar_J_per_mol_K": 214, "zero_point_change_kJ_per_mol": -2.5}], "vapour_pressure_over_the_crystal": {"°C": [0, 25, 50, 100], "log10_Pa": {"r²SCAN-D4": [0.5, 2.9, 4.6], "r²SCAN+rVV10": [-1.9, -0.4, 0.9, 2.9], "PBE0-D4": [0.0, 1.4, 2.5, 4.3]}, "K_at_which_it_is_133_Pa_(1_Torr)": {"rev-vdW-DF2": 330, "r²SCAN-D4": 306, "r²SCAN+rVV10": 353, "PBE0-D4": 314, "range": "47 K, 14% of their mean size"}}, "parts_of_the_first_static_energy_kJ_per_mol": {"parting_the_rigid_molecules_in_rev-vdW-DF2": 97.3, "their_relaxing_in_the_gas_in_rev-vdW-DF2": -3.7, "the_D4_term_of_r²SCAN-D4": 48.8, "the_D4_term_of_PBE0-D4": 90.4}, "in_rev-vdW-DF2": {"mean_bonds_Å": {"measured": {"Mn–C": 2.014}, "relaxed_crystal": {"Mn–C": 2.009}, "gas": {"Mn–C": 2.007}}, "crystal": {"density_g_per_cm3": 2.367, "short_contacts_between_molecules_Å": {"I···O": 3.17, "O···H": 2.46, "C···H": 2.9, "Mn···C": 4.14}, "lowest_optical_modes_at_Γ_cm-1": "28 29 32 32 33 34 35 38 39 41 44 46", "space_group": "P2_12_12_1", "hall_symbol": "P 2ac 2ab", "cell_Å_and_degrees": [7.278, 10.67, 11.92, 90.0, 90.0, 90.0], "fractional_sites": "I 0.7565 0.8566 0.6479; Mn 0.3173 0.0202 0.5551; O 0.0624 0.1320 0.7180; O 0.2583 0.7709 0.6554; O 0.0291 0.9846 0.3843; C 0.1622 0.0865 0.6523; C 0.2815 0.8690 0.6139; C 0.1427 0.9967 0.4528; C 0.4684 0.1912 0.5377; C 0.4738 0.1235 0.4348; C 0.5534 0.1156 0.6229; C 0.5623 0.0055 0.4543; C 0.6118 0.0022 0.5704; H 0.4083 0.2835 0.5507; H 0.4193 0.1558 0.3548; H 0.5713 0.1399 0.7107; H 0.5899 0.9329 0.3926"}, "gas": {"Mn(C5H4I)(CO)3": {"search": "The learned potential OrbMol-v2 relaxed 24 shaken starts, with any groups turned, and no other isomer tried. DFT relaxed the shape that it has in the crystal's start, and the potential's lowest. The second ended lower, by 1.9 kJ/mol. One ring was then turned halfway to its next atom and it was relaxed again, which gained under 0.3 kJ/mol, if anything.", "ligand_atoms_at_bonding_distance": "Mn has 8 C", "dipole_D": 3.98, "symmetry_within_0.3_Å": {"symmetry_number": 1}, "lowest_modes_cm-1": "8 54 83 85 99 122 145 209 269 356 356 407", "structure_Å": "I 1.435 -0.700 -1.727; Mn -0.891 0.440 1.073; O -2.658 1.444 3.208; O -1.882 2.387 -0.905; O 1.341 2.201 1.849; C -1.953 1.068 2.358; C -1.492 1.631 -0.108; C 0.444 1.519 1.547; C -1.865 -1.468 0.979; C -0.776 -1.531 1.910; C -1.334 -1.143 -0.300; C 0.425 -1.245 1.203; C 0.085 -1.010 -0.168; H -2.915 -1.632 1.209; H -0.852 -1.751 2.971; H -1.897 -1.018 -1.222; H 1.428 -1.210 1.620"}}}, "doubts": ["Some of these results are doubtful; see the notes after them."], "notes_on_the_results": {"doubts": ["Free Mn(C5H4I)(CO)3 has 1 mode under 15 cm⁻¹ in size. Unless it's only a group's turning, such a mode swings too far in the harmonic model, and each may overstate the pressure two to four times."]}, "run_times": ["r²SCAN single point on a molecule, to choose its spin, in VASP (17 atoms): 58 s on 16 vCPUs (AMD EPYC).", "rev-vdW-DF2 relaxation of a crystal and its cell in VASP (68 atoms): 721 s on 16 vCPUs (AMD EPYC).", "rev-vdW-DF2 force constants of a crystal by finite differences in VASP, 2 runs (136 atoms): 5,083 to 6,522 s each on 16 vCPUs (AMD EPYC, Intel Xeon).", "phonons and free energies from the force constants, in Phonopy (68 atoms): 3 s on 4 vCPUs (AMD EPYC).", "single points on a crystal, up to r²SCAN+rVV10, in VASP (68 atoms): 233 s on 16 vCPUs (AMD EPYC).", "single points on a crystal, up to PBE0, in VASP (68 atoms): 2,348 s on 16 vCPUs (AMD EPYC).", "rev-vdW-DF2 single point on a molecule in its crystal's shape, in VASP (17 atoms): 73 s on 16 vCPUs (AMD EPYC).", "a search of a molecule's shapes, with the learned potential OrbMol-v2 (17 atoms): 33 s on 8 vCPUs (AMD EPYC).", "rev-vdW-DF2 relaxation of a molecule in VASP, 3 runs (17 atoms): 698 to 1,248 s each on 16 vCPUs (AMD EPYC, Intel Xeon).", "rev-vdW-DF2 force constants of a molecule by finite differences in VASP (17 atoms): 1,946 s on 16 vCPUs (AMD EPYC).", "single points on a molecule, up to r²SCAN+rVV10, in VASP (17 atoms): 358 s on 16 vCPUs (AMD EPYC).", "single points on a molecule, up to PBE0, in VASP (17 atoms): 296 s on 16 vCPUs (Intel Xeon)."]}